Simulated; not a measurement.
{"step": "Al(N(CH3)2)(iPr-amd)* → Al(N(CH3)2)* + iPr-amd*", "abbreviations": {"iPr-amd": "N,N'-diisopropylacetamidinate, C8H17N2"}, "face": "η₂-CuAl(001)", "about": "Part of a network of reactions for the thermal atomic layer deposition of CuAl on itself. The slab was cut from the crystal at rev-vdW-DF2's lattice (a = 12.064, b = 4.085, c = 6.914 Å), and is 11.3 Å thick, with its lowest 70% of atoms held and Al and Cu outermost. That cell is monoclinic, with β = 124.9°. In rev-vdW-DF2 it had the lowest surface energy of 43 endings of 6 low-index faces that aren't polar, each in its smallest cell, at chemical potentials midway between those of the film's equilibria with its two neighbouring solids. In rev-vdW-DF2's tests of this slab with Cl, CO and an adatom, a finer k-mesh than the energies' moved an energy of adsorption by up to 0.02 eV (1.6%), a wider cell (where the site was the same) by 0.01 eV (1.1%), and more held layers by 0.05 eV (3.6%), where the percentages are of those energies' mean size. The film is taken to be this form of the crystal, though it may grow in another, or be amorphous.", "method": "Plane-wave PAW DFT in our DFT code. rev-vdW-DF2 made the structures and vibrations, from starts that learned potentials proposed, and r²SCAN+rVV10, optB88-vdW and RPBE are single points on those structures. optB88-vdW is close kin to rev-vdW-DF2, so their agreement shows little, and RPBE has no dispersion, so it binds large fragments too weakly. A star marks what is adsorbed. Each fragment is alone in its cell on a clean face, where a film that grows is crowded and rough. Energies are electronic, with no zero-point energy unless they say so. The slab is Al72Cu66, with its lowest 96 atoms held, in a cell of 1.48 nm² by 30 Å, with a dipole correction. Its k-mesh is 2×2 shifted for structures and 3×3 shifted for energies, which are extrapolated from a Gaussian smearing of 0.2 eV. Each energy had a search for lower electronic states. rev-vdW-DF2's also tested for a magnet, and the other methods have spin only where it found one. Wavenumbers are with the slab held still, so by the reduced mass the stretch of a bond to one of its atoms is too low, by up to about half where that atom is much the lighter. Reactants and products are each at their lowest found, and apart, from runs that aren't among those timed here. Atoms count as bonded within 1.22 times the sum of their covalent radii plus 0.1 Å, and hollows of different stacking aren't told apart.", "search": "The learned potential PET-MAD began 32 scans, and refined the lowest, which it also tried at 24 other places. Another learned potential climbed from 32 copies of the lowest tops. DFT tried 2 of the lowest paths, and a lower one may exist. Moves between sites and conformers are taken to be faster than the step. One calculator jumped between all these structures, which is the likely cause of any warning on its trajectory's energy.", "known_errors": ["Against 15 barriers of small molecules on Ru, Rh, Ir and NiAl, derived from measurements (three are those of functionals that match molecular beams, one of them RPBE), the mean absolute error was 0.41 eV (46% of the mean size) in rev-vdW-DF2, 0.50 (55%) in r²SCAN+rVV10, 0.35 (39%) in optB88-vdW and 0.16 (18%) in RPBE. On average rev-vdW-DF2 put the 7 from the gas 0.56 eV (77%) too low, the 5 splittings on the surface 0.29 eV (31%) too low and the 3 recombinations 0.28 eV (22%) too high. In rev-vdW-DF2, 29 differences between them of over 0.2 eV (0.87 on average) were 58% off, and 86% had the right sign. So rev-vdW-DF2 missed our pass mark (0.2 eV and 25%, with differences under 50% off and 85% right in sign). RPBE met it. Trends between faces are barely tested. No measured case had a halogen, a precursor or a large ligand, or was on Mo or a silicide.", "In all 26 whole reactions that were checked against tabulated enthalpies (of metal halides, carbonyls and RuO₄), all four methods put the way from the gaseous precursor to the film too far uphill, by a mean 1.6 to 1.9 eV a molecule (47% to 57% of the mean size). Their spread doesn't show this error, and how it's shared among the steps is unknown.", "A random 162 steps were searched again on PET-MAD alone, about three times as hard and from another seed. In rev-vdW-DF2 its top was over 0.1 eV lower (about 14% of a typical barrier) in 24, and that much higher in 11. Only 10 of the lower ones were converged saddles that lead to the products, and those were at most 0.5 eV lower.", "As a test of the program alone, VASP made r²SCAN+rVV10 single points on the same structures for 1099 steps of smaller fragments without spin. Its barriers differed from our DFT code's by a mean 0.004 eV (0.6% of their mean size), and by at most 0.03."], "outcome": "The top is a saddle that was converged on DFT's forces, with a negative curvature along its mode. DFT relaxations from its two sides gave the structures before and after it. Those could stop at 0.05 eV/Å, so either may be a shelf and no true minimum. It's the highest point of a path of several stages, not all of which DFT followed.", "top_above_the_reactants_eV": {"rev-vdW-DF2": 0.91, "r²SCAN+rVV10": 1.12, "optB88-vdW": 0.92, "RPBE": 1.38, "range": "0.47 eV, 43% of their mean size (0.21 eV without RPBE)"}, "reaction_energy_eV": {"rev-vdW-DF2": -0.23, "r²SCAN+rVV10": -0.13, "optB88-vdW": -0.24, "RPBE": 0.07, "range": "0.31 eV, 185% of their mean size (0.11 eV without RPBE)", "signs": "differ, but only by RPBE's"}, "rates": {"about": "By transition-state theory, at kT/h over the highest in free energy of the top and the two sides, with no tunnelling, diffusion or count of equivalent paths. Where two fragments meet, a constant is per site, and is to be multiplied by both coverages. The adsorbate's atoms vibrate harmonically on a rigid slab, with imaginary modes and those under 50 cm⁻¹ raised to that, which understates the entropy of what is loosely bound.", "°C": [200, 300, 400], "forward": {"rev-vdW-DF2_zero_point_change_to_the_top_eV": -0.04, "rev-vdW-DF2_prefactor_over_the_top_at_300_°C_per_s": "1.1e+12", "log10_rate_constant_per_s": {"rev-vdW-DF2": [2.7, 4.4, 5.5], "r²SCAN+rVV10": [0.5, 2.6, 4.0], "optB88-vdW": [2.7, 4.3, 5.5], "RPBE": [-2.2, 0.3, 2.1], "range": [4.9, 4.1, 3.4], "range_without_RPBE": [2.2, 1.8, 1.5]}}, "backward": {"rev-vdW-DF2_zero_point_change_to_the_top_eV": -0.04, "rev-vdW-DF2_prefactor_over_the_top_at_300_°C_per_s": "2.2e+12", "log10_rate_constant_per_s": {"rev-vdW-DF2": [0.5, 2.6, 4.1], "r²SCAN+rVV10": [-0.5, 1.7, 3.3], "optB88-vdW": [0.4, 2.5, 4.0], "RPBE": [-1.2, 1.2, 2.9], "range": [1.7, 1.4, 1.2], "range_without_RPBE": [1.0, 0.9, 0.8]}}}, "in_rev-vdW-DF2": {"apart": {"Al(N(CH3)2)(iPr-amd)*": "Al to 1 Al and 1 Cu; N to 1 Al", "Al(N(CH3)2)*": "Al to 3 Al and 2 Cu; N to 1 Al", "iPr-amd*": "N to 1 Al (×2)"}, "along_the_path": {"before": {"eV_against_the_top_on_the_structures_mesh": -0.25, "parting_Al1–N7_Å": 2.04, "bonded": "Al to 3 Al and 2 Cu; N to 1 Al (×3)"}, "top": {"eV_against_the_top_on_the_structures_mesh": 0.0, "parting_Al1–N7_Å": 2.76, "bonded": "Al to 3 Al and 2 Cu; N to 1 Al (×3)"}, "after": {"eV_against_the_top_on_the_structures_mesh": -0.11, "parting_Al1–N7_Å": 3.69, "bonded": "Al to 3 Al and 2 Cu; N to 1 Al (×3)"}}, "at_the_top": {"bonds_to_the_slab_Å": {"Al1–Al(s)": [2.54, 2.67, 2.75], "Al1–Cu(s)": [2.6, 2.76], "N7–Al(s)": [2.0], "N18–Al(s)": [2.06], "N33–Al(s)": [2.03]}, "own_bonds_Å": {"C2–C6": 1.52, "C6–N7": 1.36, "N7–C8": 1.5, "C8–C10": 1.53, "C8–C14": 1.53, "C6–N18": 1.34, "N18–C19": 1.49, "C19–C21": 1.53, "C19–C25": 1.52, "Al1–N33": 1.96, "C29–N33": 1.48, "N33–C34": 1.48}, "bader_charge_e": -1.33, "bader_charges_e": {"Al1": 0.66, "C2": 0.01, "C6": 0.95, "N7": -1.34, "C8": 0.31, "C10": 0.01, "C14": 0.01, "N18": -1.28, "C19": 0.34, "C21": 0.02, "C25": 0.0, "C29": 0.29, "N33": -1.52, "C34": 0.29}, "work_function_eV": {"clean": 4.1, "with_it": 2.98}, "d_band_centre_of_the_bonded_atoms_when_clean_eV": -3.58, "largest_move_of_a_slab_atom_Å": 0.5, "wavenumbers_cm-1": "32i 46 51 72 75 85 106 109 130 140 143 154 170 188 195 208 215 220 222 229 234 247 254 285 289 311 323 324 387 407 413 435 459 496 505 506 582 670 774 814 864 890 896 902 907 925 928 981 1001 1017 1021 1074 1096 1100 1107 1115 1124 1131 1147 1168 1206 1277 1283 1295 1341 1342 1346 1351 1360 1366 1375 1380 1397 1402 1415 1419 1422 1422 1424 1429 1431 1435 1437 1442 1445 1447 1456 1462 2807 2883 2888 2907 2922 2923 2926 2938 2939 2943 2976 2977 2982 2983 2986 2988 2998 3000 3007 3008 3010 3012 3137", "structure_Å": "Al1 0.00 0.00 1.40; C2 1.19 2.83 4.42; H3 0.15 2.70 4.73; H4 1.58 3.73 4.91; H5 1.75 1.96 4.81; C6 1.31 2.88 2.91; N7 0.19 2.64 2.17; C8 -1.16 3.06 2.68; H9 -1.75 3.13 1.74; C10 -1.18 4.48 3.26; H11 -0.80 4.53 4.30; H12 -2.21 4.85 3.27; H13 -0.58 5.16 2.64; C14 -1.93 2.06 3.55; H15 -1.90 1.05 3.10; H16 -2.99 2.37 3.58; H17 -1.58 1.99 4.59; N18 2.52 3.07 2.36; C19 3.66 3.30 3.29; H20 3.41 2.90 4.28; C21 3.91 4.80 3.43; H22 4.18 5.24 2.45; H23 4.74 5.00 4.12; H24 3.02 5.33 3.79; C25 4.92 2.55 2.85; H26 5.69 2.64 3.63; H27 4.72 1.49 2.67; H28 5.33 3.00 1.93; C29 0.37 -2.59 2.72; H30 1.01 -3.49 2.75; H31 -0.54 -2.82 2.14; H32 0.06 -2.34 3.75; N33 1.10 -1.47 2.10; C34 2.24 -1.09 2.96; H35 2.96 -1.92 3.05; H36 2.76 -0.22 2.54; H37 1.88 -0.83 3.98; Cu(s) 0.15 0.13 -1.19; Al(s) -2.13 -0.60 0.17; Cu(s) 2.18 0.82 -0.08; Al(s) 1.65 -1.68 0.15; Al(s) 0.28 2.45 0.19; Al(s) 2.85 3.20 0.33"}}, "notes": ["Whatever has over nine atoms other than H is in a wider cell than the rest. Each energy is taken against its own cell's clean slab."], "run_times": ["a search for a fragment's poses with the learned potential PET-MAD (175 atoms): 1,536 s on 16 vCPUs (AMD EPYC).", "a search for a step's saddles with the learned potential PET-MAD (175 atoms): 7,269 s on 16 vCPUs (Intel Xeon).", "rev-vdW-DF2 search for a saddle and its ends in our DFT code, with the learned potential PET-MAD choosing the steps (175 atoms): 1,676 s on 16 vCPUs (AMD EPYC).", "rev-vdW-DF2 relaxation of a slab in our DFT code (138 atoms): 83 s on 16 vCPUs (AMD EPYC).", "rev-vdW-DF2 single point on a slab in our DFT code, with a search for lower electronic states, 2 runs (138 atoms): 58 to 892 s each on 16 vCPUs (AMD EPYC, Intel Xeon).", "r²SCAN+rVV10 single point on a slab in our DFT code, with a search for lower electronic states, 2 runs (138 to 175 atoms): 311 to 607 s each on 16 vCPUs (AMD EPYC, Intel Xeon).", "optB88-vdW single point on a slab in our DFT code, with a search for lower electronic states, 2 runs (138 to 175 atoms): 163 to 238 s each on 16 vCPUs (Intel Xeon).", "RPBE single point on a slab in our DFT code, with a search for lower electronic states, 2 runs (138 to 175 atoms): 95 to 166 s each on 16 vCPUs (AMD EPYC, Intel Xeon).", "searches for saddles and their ends with a learned potential, and not DFT (175 atoms): 36 s on one shared H100.", "a run of our DFT code that needed more memory (175 atoms): 2,285 s on 16 vCPUs (Intel Xeon).", "rev-vdW-DF2 single point on a slab in our DFT code, with a search for lower electronic states (175 atoms): 490 s on 32 vCPUs (AMD EPYC).", "rev-vdW-DF2 force constants of an adsorbate by finite differences in our DFT code, 7 runs (175 atoms): 991 to 3,863 s each on 16 vCPUs (AMD EPYC, Intel Xeon)."]}